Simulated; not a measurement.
{"formula": "Ba3Au2", "space_group": "R-3c", "property": "plasma frequency and Fermi velocity", "method": {"name": "r²SCAN", "program": "The DFT code and BoltzTraP2 26.3.1", "known_error": "In our tests on 28 metals, its plasma frequencies missed the measured ones by 13% in the median and were mostly too high, most of all in the magnets Fe and FeSn, at 1.7 and 2.6 times the measured."}, "notes": ["BoltzTraP2 interpolated the bands from 366 irreducible k-points. The sums over the Fermi surface are at 300 K, without spin–orbit coupling. The plasma frequency is Drude's, unscreened. All electrons are taken to have one mean free path λ, which isn't calculated. Correlations that make electrons heavier are left out."], "caution": "The crystal's structure or ground state is in some doubt; see the notes after the results.", "values": {"plasma_frequency_eV": 1.99, "rms_fermi_velocity_1e5_m_per_s": 3.28, "resistivity_times_mean_free_path_1e-16_ohm_m2": 42.9, "lowest_plasma_frequency_eV": 1.84, "highest_plasma_frequency_eV": 2.27, "resistivity_times_mean_free_path_along_best_axis_1e-16_ohm_m2": 34.8, "resistivity_times_mean_free_path_along_worst_axis_1e-16_ohm_m2": 48.5}, "structure": {"cell": {"a": 8.177, "c": 22.913}, "sites": [["Ba", "18e", 0.3217, 0, 0.25], ["Au", "12c", 0, 0, 0.1618]], "relaxed_in": "r²SCAN", "starting_structure": "a calculated one from the Alexandria database"}, "ground_state": {"method": "r²SCAN", "program": "dft", "energy_above_hull_meV_per_atom": 8, "magnetic_order": "none"}, "notes_on_the_results": {"notes": ["The plasma frequency is 1.84 eV in the ab plane and 2.27 along c, with a root mean square of 1.99. On their own k-mesh, these sums have 0.62 states per eV and atom at the Fermi level.", "The resistivity times λ is 48.5 × 10⁻¹⁶ Ω m² in the ab plane and 34.8 along c, with a harmonic mean of 42.9.", "The remaining notes are on the crystal's structure and ground state.", "The crystal lies 8 meV per atom above another structure of this formula, one from the Materials Project in space group R-3."]}, "run_times": {"this_property": ["r²SCAN single point with band energies (10 atoms, 100 k-points, bands at 28 k-points): 21 s on 4 vCPUs (AMD EPYC).", "r²SCAN single point with band energies, 6 runs (10 atoms, 100 k-points): from 13 s (bands at 55 k-points) to 37 s (bands at 320 k-points) on 16 vCPUs (AMD EPYC), summing to 2.8 min.", "BoltzTraP2, band interpolation and Boltzmann transport, 4 runs (10 atoms): from 2 s (5 bands, 28 irreducible k-points) to 2 s (6 bands, 366 irreducible k-points) on 4 vCPUs (AMD EPYC), summing to 8 s.", "Together these used 46 vCPU-minutes."]}}